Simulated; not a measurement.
{"formula": "LuCuW2O8", "space_group": "P2/c", "property": "large polarons", "method": {"name": "r²SCAN, by Fröhlich's model and Feynman's solution of it, from the band masses, the Born charges and the vibrations at Γ", "program": "dft", "known_error": "In our tests on six simple semiconductors and halides, the electrons' coupling lay within 20% of the value that follows from measurements in five (listed by Devreese, arXiv:cond-mat/0004497) and was half of it in CuCl (whose measured phonon we took from memory), and holes, edges of d or f bands and compounds of Pb, Bi or Po weren't tested."}, "notes": ["Spin–orbit coupling is left out. Where an edge is made of the levels of W, other than s levels, it can change that carrier's mass severalfold, and the other values change with the mass.", "Masses are in electron masses, at the polar phonons' energy from each band edge, and α is the Fröhlich coupling. The model leaves out short-range forces, which can trap a carrier whatever its α.", "Here k is in the reciprocal vectors of the cell that is given.", "The remaining notes are on the crystal's structure and ground state.", "r²SCAN binds monovalent Cu in oxides too weakly against divalent Cu and the metal, by about 0.1 eV for each Cu atom in our test against measurement. So it makes Cu₂O unstable against CuO and Cu, though the real one is stable.", "r²SCAN puts Cu's and Ag's filled d levels too high, so such a compound's gap is typically 0.8 to 1.5 eV too narrow, and can close."], "caution": "Some of these results are doubtful; see the notes after them.", "values": {"electron_frohlich_coupling": 3.39, "electron_polaron_binding_meV": 169, "electron_polaron_mass_m_e": 7.9, "hole_frohlich_coupling": 3.1, "hole_polaron_binding_meV": 153, "hole_polaron_mass_m_e": 5.3, "mean_longitudinal_polar_phonon_meV": 47}, "structure": {"cell": {"a": 4.976, "b": 5.868, "c": 10.822, "beta": 114.97}, "sites": [["Lu", "2e", 0, 0.1796, 0.25], ["Cu", "2f", 0.5, 0.7891, 0.25], ["W", "4g", 0.2358, 0.3228, 0.986], ["O", "4g", 0.1569, 0.4081, 0.6125], ["O", "4g", 0.2179, 0.135, 0.1132], ["O", "4g", 0.2714, 0.1303, 0.8645], ["O", "4g", 0.3413, 0.3891, 0.4031]], "relaxed_in": "r²SCAN", "starting_structure": "a measured one from the Crystallography Open Database"}, "ground_state": {"method": "r²SCAN", "program": "dft", "energy_above_hull_meV_per_atom": 5, "magnetic_order": "none"}, "notes_on_the_results": {"notes": ["ε∞ is 6.41 and ε₀ is 17.9, and 1/ε∞ − 1/ε₀, as a mean over directions, is 0.101. The longitudinal polar modes that screen most lie between 14 and 105 meV. One mean stands for them only roughly.", "Electrons, at a point near k = (0.08, 0.5, 0.08): the conductivity mass is 3.0, and α uses ⟨√m⟩² = 3.4. Summed over the polar modes, α is 3.39, and with a mean phonon of 48 meV the length √(ħ/2mω) is 4.8 Å. The polaron is bound by 169 meV, and its mass is 7.9. With the band's anisotropy, the coupling is taken to add to the polaron's mass as α = 4.08 would in a round band. By direction and band, the masses run from about 2.0 to 10 or more, so one mass stands for them only roughly. So heavy a carrier, with so short a length, may really be a small polaron, which this model doesn't describe.", "Holes, at the zone-boundary point k = (0.5, 0.5, 0): the conductivity mass is 2.4, and α uses ⟨√m⟩² = 2.7. Summed over the polar modes, α is 3.10, and with a mean phonon of 47 meV the length √(ħ/2mω) is 5.5 Å. The polaron is bound by 153 meV, and its mass is 5.3. With the band's anisotropy, the coupling is taken to add to the polaron's mass as α = 3.61 would in a round band. By direction and band, the masses run from about 1.2 to 5.6 or more, so one mass stands for them only roughly. So heavy a carrier, with so short a length, may really be a small polaron, which this model doesn't describe.", "With so narrow a calculated gap, ε∞ and a light band's mass can be far off, and the polarons' values with them."]}, "run_times": {"this_property": ["r²SCAN DFPT Γ-point phonons, permittivity and Born charges with their ground state (24 atoms, 80 k-points, further k-points of its own for the field's response): 3.9 min on 16 vCPUs (Intel Xeon).", "r²SCAN single point with band energies, 2 runs (24 atoms, 36 k-points): 27 s (bands at 197 k-points) and 36 s (bands at 105 k-points) on 16 vCPUs (Intel Xeon).", "r²SCAN single point with band energies (24 atoms, 36 k-points, bands at 1 k-point): 26 s on 4 vCPUs (Intel Xeon).", "Together these used 81 vCPU-minutes."]}}